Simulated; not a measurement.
{"material": "amorphous Zn₆₂In₂₀Ga₁₃Sn₅ oxide", "family": "amorphous oxide semiconductors", "design": {"base": "Zn", "second": "In", "second_percent": 20, "third": "Ga", "third_percent": 13, "fourth": "Sn", "fourth_percent": 5}, "nominal_atomic_percent": {"Ga": 5.87, "In": 9.03, "O": 54.85, "Sn": 2.26, "Zn": 27.99}, "method": "One cell of this glass, which learned potentials quenched from the melt and DFT then relaxed. One cell's values scatter about the glass's. Springs kept the hot anions from pairing. So fast a quench leaves more disorder than a real glass has, and the composition may really crystallise or unmix. VASP then calculated the cells in r²SCAN+rVV10 at one k-point, without spin. A cell counts as relaxed if no force is over 0.15 eV/Å. A learned potential proposes how the ions follow a strain or a field, and directions in which it slides are pinned. That can leave one cell's modulus a fifth too high. The moduli are Voigt's averages, an upper bound. Neighbours are counted within 1.32 times the cation's usual distance to its three nearest anions, and their means are over the cations. The mean bond length averages each kind of bond's median. The formation energy is from the elements' crystals and molecules, whose runs had their own cutoff and k-meshes, with no correction. The electrons' responses are plain r²SCAN's. The spectrum is of independent electrons on a finer mesh, with the empty bands raised by HSE06's shift. Tauc's line is fitted where α is 30,000 to 200,000 per cm, and no gap is given where it ends well below the cells' lowest transitions. The index is at 633 nm, from ε∞ in a finite field, with that spectrum's dispersion.", "check_against_measurements": {"summary": "Against measurements on dense films and bulk glasses of oxides and oxynitrides, this method's mean error, and its root-mean-square error in a change, were: density 1% low and 5% (45 cases); Young's modulus 18% low and 21% (29 cases); index 1% high and 3% (34 cases); dielectric constant κ 3% low and 37% (76 cases); Tauc gap 13% low and 23% (31 cases, and 1 with no value). Over amorphous materials of all sorts, they were 1% high and 2% for 50 bond lengths, and 1% high and 13% for 53 coordination numbers. No formation energy or thermal conductivity was compared.", "properties": {"density": {"bar": "met", "least_change_taken_as_resolved": "12%"}, "Young's modulus": {"bar": "missed, with an error in a change of 21% (23% among films), against a bar of 11% and 64% for predicting no change", "least_change_taken_as_resolved": "26%"}, "refractive index": {"bar": "missed, with an error in a change of 4.1% among films, against a bar of 3.5% and 19% for predicting no change", "least_change_taken_as_resolved": "7%"}, "dielectric constant κ": {"bar": "missed, with an error in a change of 37% (45% among films), against a bar of 15% and 90% for predicting no change", "least_change_taken_as_resolved": "57%"}, "mean bond length": {"bar": "missed, with an error in a change of 2.7% among films, against a bar of 2% and 22% for predicting no change", "least_change_taken_as_resolved": "4%"}, "mean coordination number": {"bar": "missed, with an error in a change of 13% (15% among films), against a bar of 10% and 69% for predicting no change", "least_change_taken_as_resolved": "17%"}}}, "atoms_in_the_cell": {"Ga": 6, "In": 10, "O": 56, "Sn": 2, "Zn": 28}, "density_g_per_cm3": 5.912, "youngs_modulus_gpa": 106.395, "mean_coordination": 4.609, "mean_bond_length_angstrom": 2.024, "formation_energy_ev_per_atom": -1.698, "bulk_modulus_gpa": 109.016, "shear_modulus_gpa": 39.778, "failures": [], "structure_from_the_learned_potential": {"cubic_cell_side_angstrom": 10.859, "positions_angstrom": {"Ga": [[2.785, 5.443, 10.419], [3.035, 0.908, 7.649], [9.377, 5.269, 3.252], [4.351, 6.032, 8.111], [9.589, 9.76, 3.436], [4.045, 0.839, 10.716]], "In": [[1.96, 3.986, 7.762], [2.849, 5.051, 4.836], [7.424, 2.372, 6.681], [4.7, 9.709, 3.112], [9.199, 3.379, 9.187], [7.01, 9.245, 1.031], [7.799, 7.545, 4.235], [10.676, 1.013, 7.354], [3.465, 8.469, 0.132], [1.286, 2.12, 10.608]], "O": [[10.524, 7.906, 10.424], [5.519, 5.066, 0.675], [8.712, 1.59, 8.176], [2.796, 6.469, 1.152], [7.16, 2.575, 2.528], [8.971, 9.255, 5.135], [6.725, 6.441, 5.684], [2.787, 1.285, 1.133], [2.878, 1.368, 9.376], [9.48, 0.555, 2.744], [9.759, 5.342, 9.681], [2.891, 2.394, 6.605], [4.818, 10.054, 10.359], [4.576, 5.974, 3.958], [10.086, 10.084, 8.279], [4.221, 0.821, 3.989], [8.524, 8.492, 2.424], [1.657, 4.157, 0.433], [5.255, 8.085, 1.624], [5.785, 2.535, 7.997], [4.135, 7.579, 7.098], [10.119, 2.7, 0.25], [9.164, 7.13, 7.773], [6.187, 10.8, 2.161], [0.811, 7.885, 6.869], [10.485, 5.832, 1.896], [1.464, 0.873, 3.567], [5.972, 3.262, 5.174], [8.011, 0.064, 0.003], [2.881, 9.345, 2.008], [2.194, 3.658, 3.416], [6.147, 5.492, 8.563], [0.286, 9.014, 2.761], [8.559, 4.127, 7.104], [7.256, 7.959, 10.297], [1.629, 6.466, 3.902], [1.62, 10.798, 6.791], [7.552, 5.53, 2.962], [10.292, 2.002, 5.636], [7.523, 3.578, 10.479], [9.811, 3.591, 3.776], [0.495, 2.67, 8.577], [2.238, 9.002, 9.219], [3.791, 4.274, 9.275], [6.079, 8.9, 4.553], [5.321, 2.103, 0.049], [0.94, 4.764, 6.056], [4.145, 6.861, 9.805], [7.441, 1.029, 5.082], [2.986, 9.041, 4.992], [0.44, 0.142, 0.214], [9.524, 6.364, 4.718], [1.788, 5.777, 8.85], [4.102, 10.331, 7.314], [7.099, 9.907, 7.654], [3.752, 4.933, 6.697]], "Sn": [[2.574, 8.879, 7.17], [5.683, 3.673, 9.691]], "Zn": [[7.713, 5.918, 7.277], [7.134, 10.097, 5.757], [8.83, 7.14, 9.737], [9.76, 8.734, 6.891], [5.488, 9.862, 8.561], [7.062, 4.216, 1.509], [1.374, 10.661, 1.911], [8.281, 10.668, 8.963], [8.67, 1.958, 3.756], [3.073, 1.99, 2.888], [4.982, 7.478, 5.382], [0.159, 6.703, 8.64], [10.327, 7.775, 1.456], [5.96, 1.677, 3.852], [10.579, 4.635, 0.384], [10.036, 3.964, 5.874], [2.537, 0.108, 4.952], [6.269, 4.972, 4.434], [4.649, 3.181, 6.555], [0.45, 9.559, 9.758], [0.585, 2.471, 4.094], [6.017, 6.571, 10.4], [0.407, 6.627, 5.464], [9.583, 0.893, 0.831], [1.981, 8.285, 3.468], [6.86, 1.395, 0.98], [1.615, 5.253, 2.237], [4.621, 6.268, 2.032]]}}, "structure_relaxed_by_dft": {"cubic_cell_side_angstrom": 10.837, "positions_angstrom": {"Ga": [[2.778, 5.443, 10.395], [3.056, 0.91, 7.628], [9.355, 5.264, 3.245], [4.356, 6.02, 8.092], [9.57, 9.753, 3.426], [4.044, 0.829, 10.7]], "In": [[1.964, 3.975, 7.747], [2.832, 5.042, 4.827], [7.397, 2.351, 6.675], [4.666, 9.697, 3.141], [9.176, 3.371, 9.162], [6.964, 9.24, 1.034], [7.777, 7.535, 4.22], [10.649, 1.004, 7.344], [3.459, 8.453, 0.138], [1.286, 2.125, 10.586]], "O": [[10.505, 7.885, 10.394], [5.482, 5.04, 0.674], [8.682, 1.573, 8.17], [2.777, 6.485, 1.148], [7.153, 2.585, 2.536], [8.955, 9.231, 5.126], [6.712, 6.423, 5.668], [2.78, 1.293, 1.132], [2.874, 1.362, 9.357], [9.457, 0.574, 2.732], [9.724, 5.332, 9.658], [2.873, 2.386, 6.565], [4.84, 10.019, 10.359], [4.565, 5.941, 3.953], [10.068, 10.06, 8.266], [4.201, 0.833, 4.005], [8.496, 8.487, 2.406], [1.653, 4.152, 0.43], [5.24, 8.073, 1.641], [5.75, 2.507, 7.98], [4.143, 7.574, 7.086], [10.098, 2.695, 0.248], [9.155, 7.112, 7.753], [6.151, 10.797, 2.183], [0.827, 7.885, 6.844], [10.461, 5.839, 1.891], [1.445, 0.87, 3.551], [5.979, 3.239, 5.16], [7.979, 0.054, 0.015], [2.879, 9.344, 1.991], [2.19, 3.657, 3.409], [6.147, 5.469, 8.555], [0.29, 9.003, 2.747], [8.531, 4.104, 7.091], [7.225, 7.958, 10.273], [1.627, 6.46, 3.897], [1.626, 10.77, 6.783], [7.525, 5.541, 2.943], [10.268, 1.985, 5.621], [7.509, 3.564, 10.461], [9.798, 3.589, 3.77], [0.489, 2.668, 8.554], [2.262, 8.988, 9.196], [3.776, 4.253, 9.251], [6.066, 8.875, 4.541], [5.316, 2.098, 0.056], [0.94, 4.76, 6.048], [4.146, 6.856, 9.783], [7.43, 1.008, 5.086], [3.014, 9.033, 4.951], [0.442, 0.15, 0.191], [9.493, 6.351, 4.725], [1.791, 5.777, 8.816], [4.131, 10.31, 7.295], [7.104, 9.812, 7.65], [3.749, 4.922, 6.675]], "Sn": [[2.587, 8.867, 7.147], [5.669, 3.653, 9.669]], "Zn": [[7.702, 5.903, 7.257], [7.109, 10.061, 5.76], [8.8, 7.13, 9.721], [9.733, 8.721, 6.876], [5.487, 9.774, 8.556], [7.049, 4.219, 1.5], [1.365, 10.642, 1.9], [8.259, 10.626, 8.956], [8.653, 1.963, 3.769], [3.069, 1.995, 2.884], [4.971, 7.453, 5.362], [0.153, 6.674, 8.591], [10.285, 7.775, 1.445], [5.956, 1.64, 3.833], [10.546, 4.634, 0.39], [10.016, 3.956, 5.867], [2.513, 0.136, 4.953], [6.264, 4.947, 4.419], [4.635, 3.169, 6.514], [0.467, 9.529, 9.729], [0.585, 2.475, 4.077], [6.011, 6.552, 10.391], [0.399, 6.628, 5.453], [9.562, 0.889, 0.822], [1.979, 8.271, 3.441], [6.857, 1.407, 0.991], [1.602, 5.255, 2.228], [4.607, 6.255, 2.035]]}}, "run_times": ["melt and quench on the learned potential PET-MAD-S 1.6 (with VASP's single points, to correct its pressure), 6 runs (95 to 104 atoms): 2,352 to 4,916 s each on 16 vCPUs (AMD EPYC, Intel Xeon).", "r²SCAN+rVV10 relaxation in VASP, 6 runs (95 to 104 atoms): 966 to 3,895 s each on 16 vCPUs (AMD EPYC, Intel Xeon).", "r²SCAN response to a field in VASP, 4 runs (95 to 104 atoms): 1,446 to 5,814 s each on 16 vCPUs (AMD EPYC, Intel Xeon).", "r²SCAN+rVV10 force constants in VASP, 4 runs (95 to 104 atoms): 1,337 to 2,602 s each on 16 vCPUs (AMD EPYC, Intel Xeon).", "r²SCAN+rVV10 elastic constants in VASP, 6 runs (95 to 104 atoms): 2,094 to 3,909 s each on 16 vCPUs (AMD EPYC).", "HSE06 levels in VASP, 4 runs (95 to 104 atoms): 253 to 588 s each on 16 vCPUs (AMD EPYC, Intel Xeon).", "r²SCAN optical spectrum in VASP, 4 runs (95 to 104 atoms): 1,434 to 2,923 s each on 16 vCPUs (AMD EPYC, Intel Xeon).", "r²SCAN response to a field in VASP (again, by damped steps, as the Born charges had missed their sum rule) (104 atoms): 7,765 s on 16 vCPUs (AMD EPYC)."]}